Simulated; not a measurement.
{"material": "amorphous Cu₄₃B₃₀Ni₁₆Zr₁₁", "nominal_atomic_percent": {"B": 30.0, "Cu": 43.0, "Ni": 16.0, "Zr": 11.0}, "how_its_cells_were_made": "The learned potential PET-MAD-S 1.6 cooled 6 melts of about 100 atoms (starting temperature 2900 to 3200 K) at 81 to 87 K/ps, with its pressure corrected to DFT's, to 45% of their starting temperature, and then to 300 K in a few ps. VASP, in r²SCAN at one k-point, without spin, then relaxed each glass's atoms and volume at 0 K. So fast a quench leaves more disorder than a real glass has, and the composition may really crystallise or unmix.", "cell": "Number 5 of 6. One cell's values scatter about the glass's.", "atoms_in_the_cell": {"B": 30, "Cu": 42, "Ni": 16, "Zr": 11}, "structure": {"method": "A learned potential's quench, relaxed in r²SCAN by VASP.", "cubic_cell_side_angstrom": 10.271, "positions_angstrom": {"B": [[2.8, 5.4, 7.08], [5.75, 6.22, 8.2], [3.84, 8.46, 7.18], [5.1, 8.8, 1.26], [7.95, 0.38, 1.96], [10.03, 4.19, 7.13], [4.27, 1.64, 5.78], [1.24, 9.4, 5.3], [5.35, 9.15, 2.97], [6.73, 5.13, 7.09], [0.08, 2.53, 6.54], [3.3, 1.69, 2.44], [9.63, 1.69, 5.21], [1.98, 5.85, 8.84], [8.32, 4.61, 7.72], [2.19, 7.45, 2.26], [0.62, 2.91, 1.49], [8.39, 4.09, 2.85], [8.14, 7.02, 5.0], [7.62, 0.02, 0.3], [2.16, 7.58, 9.5], [1.04, 5.37, 7.42], [2.18, 0.94, 8.68], [6.36, 3.57, 3.64], [0.63, 1.29, 7.88], [5.32, 6.02, 4.15], [5.38, 7.98, 7.91], [7.98, 1.05, 5.06], [6.17, 9.45, 0.09], [6.75, 6.03, 5.41]], "Cu": [[8.09, 5.67, 1.14], [3.42, 9.88, 1.97], [6.43, 1.06, 9.12], [7.81, 6.53, 8.97], [4.17, 3.49, 1.57], [7.17, 4.18, 9.42], [5.09, 2.99, 9.69], [1.13, 4.41, 5.38], [1.48, 8.87, 0.89], [4.38, 0.46, 4.02], [5.76, 7.32, 10.03], [0.68, 1.77, 10.01], [7.79, 1.03, 7.06], [9.56, 5.68, 4.09], [3.1, 1.65, 0.22], [1.37, 6.37, 0.67], [4.28, 5.23, 10.14], [7.73, 2.08, 3.19], [9.65, 9.97, 0.95], [0.04, 4.8, 1.98], [4.17, 1.63, 7.87], [1.34, 1.05, 2.03], [4.02, 7.48, 3.34], [9.15, 8.3, 7.78], [9.03, 0.32, 8.93], [3.28, 8.8, 5.16], [10.14, 7.48, 2.33], [3.0, 5.51, 2.19], [1.61, 6.64, 4.08], [9.58, 7.76, 10.15], [5.44, 5.96, 1.92], [2.01, 4.02, 0.41], [0.95, 9.52, 8.94], [4.39, 6.74, 6.03], [10.15, 10.19, 6.55], [4.31, 2.89, 3.85], [2.05, 3.42, 2.96], [1.68, 9.07, 3.37], [6.25, 2.89, 7.41], [8.06, 9.11, 5.68], [10.03, 7.9, 5.01], [3.4, 5.12, 4.53]], "Ni": [[9.39, 6.08, 6.63], [6.96, 9.05, 8.6], [6.96, 7.29, 6.85], [9.17, 2.76, 8.3], [3.74, 6.84, 8.44], [4.66, 4.68, 7.7], [7.21, 5.58, 3.53], [6.22, 7.83, 4.41], [6.17, 1.99, 5.09], [6.62, 3.79, 1.7], [10.01, 2.8, 3.37], [6.87, 10.19, 3.74], [3.55, 3.37, 6.1], [5.64, 4.42, 5.34], [2.54, 10.18, 6.99], [3.54, 7.5, 0.82]], "Zr": [[8.57, 2.36, 0.71], [3.9, 9.52, 9.36], [1.49, 7.67, 7.11], [7.42, 8.25, 1.94], [9.99, 5.09, 9.41], [1.8, 1.51, 4.94], [8.27, 3.64, 5.48], [5.66, 1.11, 1.6], [5.6, 9.86, 6.33], [1.97, 3.27, 8.01], [9.61, 10.23, 3.65]]}}, "density": {"method": "The volume that VASP's r²SCAN gave after the learned potential's quench.", "known_error": "Against 31 measured amorphous metals it was 3% high on average, and its root-mean-square error in a change was 9%.", "g_per_cm3": 7.56}, "resistivity": {"method": "Calculated by the Kubo–Greenwood formula, in r²SCAN without spin, by our plane-wave PAW DFT code, at 500 eV on a shifted 3×3×3 mesh. The formula's delta function is broadened to a half-width of 0.1 eV at 1/e of its height. The conductivity is averaged over the axes. The structure is VASP's relaxed one, with no thermal motion, so the temperature enters only by the Fermi function. Spin–orbit coupling, localisation beyond the cell, and a real sample's impurities, voids and surfaces are left out.", "known_error": "It narrowly missed our bar on 93 measured amorphous metals with under 40% of Mn, Fe and Co. It was about 10% low on average, and the root-mean-square error of the logarithm was 26% (32% among films), against 53% for one constant. By a split made afterwards, the 71 that are based on transition metals give 21% against 28%, with 83% of clearly different pairs in the right order, where our bar is 85%. All ten that measure over 300 µΩ cm came out at 0.4 to 0.7 of that. Only one of the 93 held nitrogen, and none was a boride or phosphide of an early transition metal.", "at_300_k_microohm_cm": 159.0, "at_other_broadenings_microohm_cm": {"0.05 eV": 182.0, "0.2 eV": 159.0, "0.4 eV": 161.0}, "notes_on_the_results": {"cautions": ["Among the checked alloys that were calculated at 100 to 200 µΩ cm, one constant did as well as this method (22%), so a small difference from another such alloy may not be real."]}}, "density_of_states": {"method": "Our sums over the same levels, in r²SCAN without spin, by our plane-wave PAW DFT code, each broadened by exp(−x²/s²) with s = 0.15 eV, and counting both spins.", "known_error": "It wasn't checked against measurements. A measured Sommerfeld coefficient is larger than the bare one, by the electrons' coupling to vibrations and spins.", "at_the_fermi_level_per_ev_and_atom": 0.38}, "run_times": ["r²SCAN ground state and Kubo–Greenwood sums in our DFT code (99 atoms): 161 s on 16 vCPUs (AMD EPYC)."]}